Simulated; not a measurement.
{"subject": "A step of wet etching: the Si–Ge bond of SiH₂(GeH₃)–GeH₃, attacked in water by H₂O₂ with F⁻, as an oxidant, with 3 further water molecules", "context": "The cluster is a free molecule that stands for one site of SiGe, with no lattice to hold it. The etchant is met in buffered HF with H₂O₂. Clusters and etchants are crossed systematically, so this needn't be a workable etch, and one step's rate isn't a film's etch rate.", "cluster_smiles": "[GeH3][SiH2:1][GeH3:2]", "etchant_smiles": "[OH:3][OH:4].[F-]", "numbered_atoms": "1 is the centre, 2 leaves it, and 3 or an atom like it attacks, and parts from 4. Protons on N, O, S and halogens are free to move, so the names are of the starting forms.", "total_charge": -1, "method": {"search": "A learned potential (OrbMol-v2), with a correction for the solvent that we fitted to DFT, searched at random for the complexes, intermediates and saddles, with protons passing directly or by way of the other molecules. It kept only paths on which the named etchant breaks the named bond, though a water may bind the centre too, and which leave the cluster's other bonds whole. So an attack by another of the molecules, on another bond or on a capping group may be faster. Most of that search ran on a quicker network that we taught to copy the potential, which then refined the lowest. All structures are closed shells, so no path by way of radicals, or of the solid's own electrons and holes, was searched.", "structures_and_vibrations": "B3LYP-D4 in PySCF, in a C-PCM continuum of water with SMD's radii (but at least 2 Å for metals), then converged the lowest candidates, followed each saddle downhill to both its ends by relaxations in short steps, and gave the vibrations, by differences of its forces. Its basis is def2-SVP on H to F, and def2-TZVP on heavier atoms without the main groups' f functions, with diffuse functions on N, chalcogens and halogens. Every structure, vibration and energy here is from DFT or beyond. ", "energies": "Final energies are single points by PySCF, in the def2-TZVPD basis with density fitting, in SMD's continuum of water at 25 °C, with SMD18's radii for Br and I and at least 2 Å for each metal. Elements past Kr have def2's scalar-relativistic core potentials, and there is no other relativity, no spin–orbit coupling and no counterpoise correction. The second continuum is C-PCM, with 1.2 times the van der Waals radii (1.32 Å for H, and at least 2.4 Å for metals) and no surface tensions. The values in a vacuum are on the same structures. There most ions with two or more negative charges don't bind their last electrons, which only the basis holds in. CCSD(T) is a composite estimate of its basis limit in a vacuum, with ωB97M-V's solvation energy added: Hartree–Fock in quadruple zeta, MP2's correlation extrapolated from triple and quadruple zeta (both by PySCF), and Psi4's DLPNO-CCSD(T) less its local MP2 in triple zeta, with its normal cut-offs, but for a tight one on pairs and looser ones on triples. The bases are jun-cc-pV(n+d)Z for H, B to F and Al to Cl, cc-pwCVnZ for the d block, and aug-cc-pwCVnZ less its highest diffuse shell for the heavier p block, with core potentials from Cu on. The d block's outer cores and the heavier p block's d shells are correlated, and other cores are frozen. On 14 small reactions of ours, the local approximation was 0.014 eV (0.6% of their mean size) from canonical CCSD(T) on average, and at most 0.04 eV (3%), and bound every complex a little too weakly.", "charges_and_bond_orders": "Charges, Wiberg's bond orders (both in intrinsic atomic orbitals) and frontier levels are ωB97M-V's in SMD. Atoms are numbered by their lines in that point's own structure, and angles are in degrees.", "free_energies": "A free energy adds to each method's energy the zero-point and thermal terms of a rigid rotor and harmonic oscillator, with Grimme's free-rotor entropy for soft modes, at 1 mol/L. Each state is the lowest arrangement that was found for it, with no symmetry number or entropy of conformers, so values are for one bond. Changes of conformer and of hydrogen bonds, the moves of protons away from an intermediate's centre or within the reactants' and products' complexes, and a metal's uptake of water are all taken to be fast.", "barriers_and_rates": "The barrier is the largest rise in free energy along the path, from the separate reactants, their complex, or any intermediate that is reached before that rise's top. B3LYP-D4, with estimated thermal terms, judges which minima off the path are so reached. But where such a minimum seemed deep enough to raise the barrier, and its way in lay within about 30 kJ/mol of that top, ωB97M-V at 25 °C settles it for all methods. Every method's barrier is along the path that is lowest by ωB97M-V, which needn't be its own lowest. Rates are Eyring's, with no tunnelling or recrossing. The continuum is that of pure water at 25 °C at every temperature, which is a rough stand-in for a hot or concentrated bath, and its own entropy is counted in the energy. Bringing molecules together costs a gas's entropy here, so a barrier from the separate reactants probably grows too fast with temperature, by roughly 15 kJ/mol in 100 K, and these rates give no reliable activation energy."}, "known_errors": "These calculations missed their check against measurements, in every method. On 31 measured rates of molecules in water, ωB97M-V's barriers are 13 kJ/mol (17%) off on average, which is over a hundredfold in rate. It orders 49 of 53 clearly different pairs of molecules' rates rightly, but its differences are about as far off as the measured ones are large. Against 19 etch rates of Si, Ge and their compounds, each taken as one site's barrier, it's 27 kJ/mol (30%) off, and orders only 16 of 21 clear pairs rightly, so it doesn't predict selectivities. Its 22 activation energies are 30 kJ/mol (51%) too low on average. No molecule tested an oxidation, fluoride's attack on Si, or any bond of Si or Ge but Si–O, and nothing tested HfO₂, ZrO₂, a low-k film or any III–V compound but AlN. For bonds of Ge, ωB97M-V rightly makes SiGe slower than Si in TMAH, but with a barrier 40 kJ/mol (46%) too high. That of Ge in H₂O₂ is 57 (83%) too high, which wrongly makes it slower than Si there, though it really etches far faster. In our oxidations by peroxides, ωB97M-V is on average 14 kJ/mol (about 12% of the barrier) above CCSD(T) at 100 highest saddles whose O–O is over 1.7 Å, by up to 49, but on average level with it at 292 shorter ones. So a barrier with a long O–O is probably too high, and its choice between two mechanisms with unlike O–O lengths is unreliable. The products' complex is the lowest oxidised form that was found, which may lie further steps beyond the last saddle. In our own tests, three new searches in place of the one, with an earlier and less thorough way of following them up, moved 102 barriers by 4 kJ/mol (6%) on average, 13 of them by over 10, and by at most 26. Converging and vibrating the structures again in a triple-zeta basis on every atom moved 21 smaller cases' barriers by 1.2 kJ/mol (1.4%) on average, and by at most 4. The forces leave out the grid's response. Adding it, on a finer grid, moved 34 structures' free energies by 0.3 kJ/mol on average (0.4% of a typical barrier), and by at most 3.", "separate_reactants": {"about": "The zero of every level is the cluster alone at 1 mol/L, and the etchant together with its waters at 1 mol/L, each in the continuum. That leaves out the coming together of F⁻ and H₂O₂ from a dilute bath, whose free energy is −6 kJ/mol by ωB97M-V at 1 mol/L, from three waters round each. The etchant's waters are arranged as in a further search, for forms with fewer hydrogen bonds, whose softer vibrations lower the free energy. ", "cluster": {"centre": "Si2", "centre's_charge": 0.28, "centre's_neighbours": [{"atoms": "Si2–Ge3", "group": "GeH₃, which leaves", "length_ang": 2.39, "bond_order": 1.0, "charge": 0.23}, {"atoms": "Si2–Ge1", "group": "GeH₃", "length_ang": 2.391, "bond_order": 1.0, "charge": 0.23, "angle_from_the_leaving_atom": 111}, {"atoms": "Si2–H7", "group": "H", "length_ang": 1.488, "bond_order": 0.96, "charge": -0.12, "angle_from_the_leaving_atom": 110}, {"atoms": "Si2–H8", "group": "H", "length_ang": 1.488, "bond_order": 0.96, "charge": -0.12, "angle_from_the_leaving_atom": 109}], "highest_filled_eV": -9.557, "lowest_empty_eV": 1.316}, "etchant_with_its_waters": {"molecules": "H₂O₂ + F⁻ + 3 H₂O", "highest_filled_eV": -10.671, "imaginary_modes_counted_as_real_per_cm": ["10i"]}}, "mechanism": "oxidation in several steps", "lowest_path_found": [{"point": "the reactants' complex", "molecules": "Ge₂SiH₈ + H₂O₂ + F⁻ + 3 H₂O", "free_energy_at_25_C_kJ_per_mol": {"ωB97M-V": 39.3, "PBE0-D3(BJ)": 35.2, "r²SCAN-D4": 35.8, "LC-ωPBE-D3(BJ)": 40.3, "ωB97M-V in C-PCM": 47.9}, "energy_without_thermal_terms_by_ωB97M-V_kJ_per_mol": -31.9, "centre": "Si2", "centre's_charge": 0.28, "centre's_neighbours": [{"atoms": "Si2–Ge3", "group": "GeH₃, which leaves", "length_ang": 2.39, "bond_order": 1.0, "charge": 0.23}, {"atoms": "Si2–Ge1", "group": "GeH₃", "length_ang": 2.389, "bond_order": 1.0, "charge": 0.23, "angle_from_the_leaving_atom": 110}, {"atoms": "Si2–H13", "group": "H", "length_ang": 1.484, "bond_order": 0.96, "charge": -0.12, "angle_from_the_leaving_atom": 110}, {"atoms": "Si2–H14", "group": "H", "length_ang": 1.489, "bond_order": 0.96, "charge": -0.11, "angle_from_the_leaving_atom": 109}]}, {"point": "saddle 1", "what": "Between the two ends of its descents, Si2–O4 forms and H18 moves from O4 to F6.", "unstable_mode_per_cm": "135i", "that_mode_mostly_changes": ["Si2–O4", "O4–H18", "F6–H18"], "free_energy_at_25_C_kJ_per_mol": {"ωB97M-V": 88.9, "PBE0-D3(BJ)": 85.9, "r²SCAN-D4": 79.7, "LC-ωPBE-D3(BJ)": 95.6, "ωB97M-V in C-PCM": 75.7}, "energy_without_thermal_terms_by_ωB97M-V_kJ_per_mol": 22.1, "centre": "Si2", "centre's_charge": 0.46, "centre's_neighbours": [{"atoms": "Si2–Ge3", "group": "GeH₃, which leaves", "length_ang": 2.473, "bond_order": 0.84, "charge": 0.08}, {"atoms": "Si2–Ge1", "group": "GeH₃", "length_ang": 2.391, "bond_order": 0.97, "charge": 0.19, "angle_from_the_leaving_atom": 96}, {"atoms": "Si2–O4", "group": "O(O)", "length_ang": 2.135, "bond_order": 0.23, "charge": -0.49, "hydrogen_bonds_accepted": 1, "angle_from_the_leaving_atom": 172}, {"atoms": "Si2–H13", "group": "H", "length_ang": 1.484, "bond_order": 0.92, "charge": -0.15, "angle_from_the_leaving_atom": 96}, {"atoms": "Si2–H14", "group": "H", "length_ang": 1.489, "bond_order": 0.91, "charge": -0.15, "angle_from_the_leaving_atom": 96}], "other_changing_bonds": [{"atoms": "O4–H18", "length_ang": 1.241, "bond_order": 0.4}, {"atoms": "F6–H18", "length_ang": 1.112, "bond_order": 0.43}]}, {"point": "intermediate 1", "what": "an adduct", "molecules": "Ge₂SiH₉O₂⁻ + HF + 3 H₂O", "free_energy_at_25_C_kJ_per_mol": {"ωB97M-V": 87.1, "PBE0-D3(BJ)": 84.2, "r²SCAN-D4": 77.7, "LC-ωPBE-D3(BJ)": 96.3, "ωB97M-V in C-PCM": 72.2}, "energy_without_thermal_terms_by_ωB97M-V_kJ_per_mol": 18.5, "centre": "Si2", "centre's_charge": 0.52, "centre's_neighbours": [{"atoms": "Si2–Ge3", "group": "GeH₃, which leaves", "length_ang": 2.507, "bond_order": 0.79, "charge": 0.04}, {"atoms": "Si2–Ge1", "group": "GeH₃", "length_ang": 2.394, "bond_order": 0.96, "charge": 0.17, "angle_from_the_leaving_atom": 94}, {"atoms": "Si2–O4", "group": "O(O)", "length_ang": 1.995, "bond_order": 0.31, "charge": -0.5, "hydrogen_bonds_accepted": 1, "angle_from_the_leaving_atom": 172}, {"atoms": "Si2–H13", "group": "H", "length_ang": 1.488, "bond_order": 0.91, "charge": -0.16, "angle_from_the_leaving_atom": 93}, {"atoms": "Si2–H14", "group": "H", "length_ang": 1.493, "bond_order": 0.89, "charge": -0.16, "angle_from_the_leaving_atom": 93}]}, {"point": "saddle 2", "what": "Between the two ends of its descents, Ge3–O4 forms, Si2–Ge3 breaks, O4–O5 breaks and H22 moves from O8 to O5.", "unstable_mode_per_cm": "420i", "that_mode_mostly_changes": ["O4–O5", "Ge3–O4"], "free_energy_at_25_C_kJ_per_mol": {"ωB97M-V": 124.3, "PBE0-D3(BJ)": 108.8, "r²SCAN-D4": 82.5, "LC-ωPBE-D3(BJ)": 149.0, "ωB97M-V in C-PCM": 107.1}, "energy_without_thermal_terms_by_ωB97M-V_kJ_per_mol": 56.5, "centre": "Si2", "centre's_charge": 0.64, "centre's_neighbours": [{"atoms": "Si2–Ge3", "group": "GeH₃, which leaves", "length_ang": 2.567, "bond_order": 0.61, "charge": 0.07}, {"atoms": "Si2–Ge1", "group": "GeH₃", "length_ang": 2.405, "bond_order": 0.93, "charge": 0.16, "angle_from_the_leaving_atom": 95}, {"atoms": "Si2–O4", "group": "O(O)", "length_ang": 1.755, "bond_order": 0.56, "charge": -0.56, "hydrogen_bonds_accepted": 1, "angle_from_the_leaving_atom": 73}, {"atoms": "Si2–H13", "group": "H", "length_ang": 1.532, "bond_order": 0.77, "charge": -0.24, "angle_from_the_leaving_atom": 162}, {"atoms": "Si2–H14", "group": "H", "length_ang": 1.508, "bond_order": 0.86, "charge": -0.19, "angle_from_the_leaving_atom": 90}], "other_changing_bonds": [{"atoms": "Ge3–O4", "length_ang": 2.652, "bond_order": 0.15}, {"atoms": "O4–O5", "length_ang": 1.605, "bond_order": 0.84}]}, {"point": "the products' complex", "molecules": "Ge₂SiH₈O + F⁻ + 4 H₂O", "free_energy_at_25_C_kJ_per_mol": {"ωB97M-V": -387.9, "PBE0-D3(BJ)": -367.6, "r²SCAN-D4": -378.6, "LC-ωPBE-D3(BJ)": -379.3, "ωB97M-V in C-PCM": -376.2}, "energy_without_thermal_terms_by_ωB97M-V_kJ_per_mol": -453.0, "centre": "Si2", "centre's_charge": 0.87, "centre's_neighbours": [{"atoms": "Si2–Ge3", "group": "GeH₃(O), which leaves", "length_ang": 3.177, "bond_order": 0, "charge": 0.81}, {"atoms": "Si2–Ge1", "group": "GeH₃", "length_ang": 2.388, "bond_order": 0.97, "charge": 0.2}, {"atoms": "Si2–O5", "group": "O(Ge)", "length_ang": 1.66, "bond_order": 0.75, "charge": -0.95, "hydrogen_bonds_accepted": 2}, {"atoms": "Si2–H13", "group": "H", "length_ang": 1.489, "bond_order": 0.91, "charge": -0.17}, {"atoms": "Si2–H14", "group": "H", "length_ang": 1.488, "bond_order": 0.91, "charge": -0.17}], "imaginary_modes_counted_as_real_per_cm": ["52i", "13i"]}], "barrier": {"at_25_C_kJ_per_mol": {"ωB97M-V": 124.3, "PBE0-D3(BJ)": 108.8, "r²SCAN-D4": 82.5, "LC-ωPBE-D3(BJ)": 149.0, "ωB97M-V in C-PCM": 107.1}, "range_over_the_methods_kJ_per_mol": 66.5, "that_range_as_percent_of_ωB97M-V's_barrier": 54, "by_ωB97M-V_it_runs": "from the separate reactants to saddle 2", "its_parts_by_ωB97M-V_kJ_per_mol": {"energy_in_a_vacuum": -13.4, "the_continuum": 69.9, "zero_point_energy": 3.6, "thermal_enthalpy": -5.7, "minus_T_times_entropy": 69.9}, "the_same_rise_by_the_structures'_B3LYP-D4_kJ_per_mol": 116.0}, "rates": [{"celsius": 25, "barrier_by_ωB97M-V_kJ_per_mol": 124.3, "log10_of_the_rate_per_second_with_1_mol_per_L_of_etchant_with_its_parts_together": {"ωB97M-V": -9.0, "PBE0-D3(BJ)": -6.3, "r²SCAN-D4": -1.7, "LC-ωPBE-D3(BJ)": -13.3, "ωB97M-V in C-PCM": -6.0}}, {"celsius": 80, "barrier_by_ωB97M-V_kJ_per_mol": 136.6, "log10_of_the_rate_per_second_with_1_mol_per_L_of_etchant_with_its_parts_together": {"ωB97M-V": -7.3, "PBE0-D3(BJ)": -5.0, "r²SCAN-D4": -1.2, "LC-ωPBE-D3(BJ)": -11.0, "ωB97M-V in C-PCM": -4.8}}], "net_reaction": {"about": "That bond's reaction with the neutral reagent, between separate molecules in the continuum with no explicit water, each at 1 mol/L but for water, which is pure. The path's own products may differ from these, as by taking up water. Against eight measured equilibria, ωB97M-V's net reactions are 28 kJ/mol (109%) too favourable for the four in which HF replaces a borate's OH, and 6 (47%) off on average for the rest.", "smiles": "OO + [GeH3][SiH2][GeH3] >> O + [GeH3][O][SiH2][GeH3]", "free_energy_at_25_C_kJ_per_mol": {"ωB97M-V": -418.2, "PBE0-D3(BJ)": -396.6, "r²SCAN-D4": -407.6, "LC-ωPBE-D3(BJ)": -411.7, "CCSD(T)": -424.5, "ωB97M-V in C-PCM": -415.4}, "energy_without_thermal_terms_by_ωB97M-V_kJ_per_mol": -431.8}, "other_saddles_or_held_points": {"about": "These are the structures' own B3LYP-D4 energies, with no thermal terms, above the reactants' complex. None is on the paths above.", "list": [{"between": ["the reactants' complex", "an adduct"], "is_a_saddle": true, "energy_kJ_per_mol": 35.2, "changing_bonds_ang": ["Si–F 2.31"]}, {"between": ["the reactants' complex", "the products' complex"], "is_a_saddle": true, "energy_kJ_per_mol": 86.4, "changing_bonds_ang": ["Si–Ge 2.59", "Ge–O 2.62", "O–O 1.60", "O–H 1.52", "O–H 1.80", "F–H 0.98"]}, {"between": ["intermediate 1", "an intermediate with the bond broken and a new group on the centre"], "is_a_saddle": true, "energy_kJ_per_mol": 90.0, "changing_bonds_ang": ["Si–Ge 3.25"]}]}, "starts_in_the_search": 7905, "series": ["Si–GeH₃, with H or GeH₃ on the centre, in which what changes is the number of GeH₃ groups on the centre", "Si(GeH₃)–GeH₃, with H or OH on the centre, in which what changes is the number of OH groups on the centre", "Si(GeH₃)–GeH₃, with H or F on the centre, in which what changes is the number of F groups on the centre", "MH₂ with two M′H₃ groups, one of which leaves, in which what changes is the elements M and M′", "SiH₂(GeH₃)–GeH₃ with each etchant"], "structures_ang": {"the separate cluster": ["Ge -1.961 -0.333 0.190", "Si 0.163 0.576 0.803", "Ge 1.845 -0.081 -0.761", "H -2.370 0.162 -1.212", "H -1.897 -1.874 0.157", "H -3.062 0.081 1.189", "H 0.534 0.108 2.167", "H 0.075 2.062 0.844", "H 1.973 -1.617 -0.805", "H 3.225 0.506 -0.394", "H 1.476 0.410 -2.177"], "the reactants' complex": ["Ge 2.638 1.356 0.519", "Si 0.584 1.945 -0.550", "Ge 0.349 0.763 -2.613", "O -3.391 -1.465 -0.172", "O -2.809 -0.173 0.113", "F -1.303 -0.711 2.085", "O 0.376 -2.090 0.696", "O -0.067 1.056 3.551", "O -1.282 -2.636 -1.382", "H 2.696 1.889 1.967", "H 3.841 1.934 -0.256", "H 2.807 -0.178 0.572", "H -0.554 1.639 0.351", "H 0.573 3.410 -0.816", "H 0.779 -0.708 -2.450", "H -1.106 0.787 -3.125", "H 1.250 1.398 -3.694", "H -2.662 -1.919 -0.682", "H -2.230 -0.360 0.921", "H -0.237 -1.538 1.263", "H 1.125 -1.510 0.491", "H -0.525 0.390 2.969", "H 0.746 1.285 3.077", "H -0.604 -2.440 -0.682", "H -0.995 -2.125 -2.154"], "saddle 1": ["Ge -0.577 -1.680 1.784", "Si -0.391 0.626 1.182", "Ge -2.735 1.231 1.684", "O 1.690 0.376 0.774", "O 2.003 -0.484 -0.349", "F 3.089 -0.372 2.512", "O -0.119 0.388 -3.486", "O 2.235 1.268 -2.385", "O 0.071 -1.823 -1.870", "H -1.041 -1.804 3.255", "H -1.664 -2.369 0.923", "H 0.717 -2.513 1.636", "H -0.444 0.978 -0.259", "H 0.232 1.563 2.157", "H -3.082 2.730 1.417", "H -3.186 1.012 3.161", "H -3.807 0.458 0.854", "H 2.423 -0.029 1.690", "H 2.155 0.181 -1.077", "H -0.876 0.928 -3.214", "H -0.164 -0.422 -2.918", "H 2.143 2.180 -2.070", "H 1.372 1.057 -2.824", "H 0.681 -1.420 -1.209", "H -0.724 -2.060 -1.368"], "intermediate 1": ["Ge -0.573 -1.682 1.770", "Si -0.301 0.617 1.161", "Ge -2.681 1.213 1.679", "O 1.648 0.395 0.797", "O 1.956 -0.467 -0.327", "F 3.111 -0.328 2.539", "O -0.105 0.370 -3.520", "O 2.209 1.278 -2.360", "O 0.049 -1.829 -1.881", "H -1.066 -1.791 3.234", "H -1.666 -2.352 0.899", "H 0.696 -2.561 1.653", "H -0.436 0.989 -0.272", "H 0.250 1.568 2.172", "H -3.050 2.712 1.414", "H -3.155 1.005 3.155", "H -3.773 0.449 0.859", "H 2.463 -0.019 1.779", "H 2.112 0.197 -1.056", "H -0.874 0.908 -3.279", "H -0.166 -0.436 -2.947", "H 2.097 2.188 -2.047", "H 1.360 1.055 -2.820", "H 0.648 -1.420 -1.215", "H -0.753 -2.059 -1.388"], "saddle 2": ["Ge -1.377 -2.686 -0.681", "Si -2.028 -0.378 -0.493", "Ge -0.582 0.421 -2.457", "O -0.888 0.788 0.152", "O -0.911 0.997 1.744", "F 1.459 4.063 1.411", "O 3.100 0.191 1.057", "O 0.933 -0.986 2.225", "O 1.532 2.113 -0.027", "H -1.066 -3.141 -2.128", "H -0.081 -2.962 0.129", "H -2.436 -3.671 -0.120", "H -2.751 -0.447 0.856", "H -3.263 -0.188 -1.337", "H -0.555 1.936 -2.826", "H -1.215 -0.266 -3.711", "H 0.914 -0.013 -2.493", "H 2.161 1.433 0.334", "H -1.791 0.616 1.940", "H 2.360 -0.315 1.482", "H 3.464 -0.407 0.387", "H 0.251 -0.279 2.099", "H 0.628 -1.719 1.666", "H 0.656 1.661 -0.031", "H 1.486 3.239 0.821"], "the products' complex": ["Ge -1.021 2.599 0.822", "Si -0.055 1.176 2.478", "Ge 1.412 -1.642 2.453", "O -1.355 -1.335 -0.155", "O 0.523 -0.195 1.742", "F -0.194 -0.604 -2.432", "O 0.599 -2.734 -3.714", "O -1.631 1.498 -3.036", "O 1.742 0.283 -0.846", "H -1.602 3.857 1.504", "H 0.027 3.053 -0.213", "H -2.167 1.889 0.073", "H -1.070 0.806 3.502", "H 1.055 1.875 3.182", "H 2.690 -1.081 3.091", "H 1.671 -2.536 1.239", "H 0.456 -2.261 3.482", "H -0.747 -0.955 0.506", "H -1.861 1.882 -2.177", "H 0.297 -1.928 -3.214", "H 0.866 -3.363 -3.027", "H -0.950 -1.084 -1.021", "H -1.084 0.700 -2.811", "H 1.356 0.141 0.038", "H 1.042 -0.039 -1.466"]}, "run_times": ["search by a learned potential (OrbMol-v2) plus a model of solvation (25 atoms): 855 s on 32 vCPUs (AMD EPYC).", "convergence of saddles, with the descents to their ends, by B3LYP-D4 in C-PCM water, in PySCF, 9 runs (25 atoms): 47 to 1,635 s each on 8 vCPUs (AMD EPYC, Intel Xeon).", "relaxation of the lowest candidates by B3LYP-D4 in C-PCM water, in PySCF, 3 runs (25 atoms): 438 to 640 s each on 8 vCPUs (AMD EPYC, Intel Xeon).", "vibrations by B3LYP-D4 in C-PCM water, in PySCF, 5 runs (25 atoms): 600 to 954 s each on 16 vCPUs (AMD EPYC, Intel Xeon).", "def2-TZVPD single points in PySCF, in four functionals in SMD water, and in ωB97M-V also in C-PCM and a vacuum, 11 runs (3 to 25 atoms): 18 to 1,215 s each on 4 vCPUs (AMD EPYC, Intel Xeon).", "search by a learned potential (OrbMol-v2) plus a model of solvation, 3 runs (11 to 14 atoms): 15 to 355 s each on 16 vCPUs (AMD EPYC, Intel Xeon).", "relaxation of the lowest candidates by B3LYP-D4 in C-PCM water, in PySCF, 5 runs (3 to 14 atoms): 17 to 152 s each on 4 vCPUs (AMD EPYC).", "vibrations by B3LYP-D4 in C-PCM water, in PySCF, 5 runs (3 to 14 atoms): 7 to 320 s each on 4 vCPUs (AMD EPYC).", "search by a learned potential (OrbMol-v2) plus a model of solvation, 2 runs (3 to 4 atoms): 10 to 60 s each on 4 vCPUs (AMD EPYC)."]}